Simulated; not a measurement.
{"formula": "IrCu8", "space_group": "I4/mmm", "property": "Mössbauer parameters", "of": {"nucleus": "193Ir"}, "method": {"name": "r²SCAN", "program": "dft", "known_error": "These runs use's own PAW data, which differ from the ground state's."}, "notes": ["Spin–orbit coupling is left out, which can move the gradients at and beside Ir. In our tests it moved some heavy elements' by next to nothing, and Bi's in Bi₂Se₃ by over half."], "caution": "The crystal's structure or ground state is in some doubt; see the notes after the results.", "structure": {"cell": {"a": 7.621, "c": 3.664}, "sites": [["Ir", "2a", 0, 0, 0], ["Cu", "8h", 0.3308, 0.3308, 0], ["Cu", "8i", 0.3364, 0, 0]], "relaxed_in": "r²SCAN", "starting_structure": "a calculated one from the Alexandria database"}, "values": {"sites": {"Ir": {"isomer_shift_mm_per_s": -0.14, "quadrupole_splitting_mm_per_s": 0.56, "Vzz_1e21_V_per_m2": 3.65, "asymmetry": 0, "Vzz_axis": "along c"}}}, "ground_state": {"method": "r²SCAN", "program": "dft", "energy_above_hull_meV_per_atom": 43, "magnetic_order": "none"}, "notes_on_the_results": {"notes": ["The parameters are for atoms at rest. Velocities are for the γ ray of 73 keV. The splitting has the sign of eQVzz, for the ground level's tabulated quadrupole moment Q of +751 mb (Stone, IAEA, INDC(NDS)-0833, 2021).", "At Ir, a coarser mesh of k-points changes the quadrupole splitting by 0.06 mm/s.", "By Löwdin's projections in the DFT code, Ir's d orbitals hold 8.43 electrons, and dxy + dx²−y² − (dxz + dyz)/2 − dz² is +0.02, with z along the axis of Vzz. These counts move charge from anions to cations, so they compare only between sites with like neighbours, and to about 0.03 electron. A positive imbalance makes Vzz more positive, but uneven p orbitals, which aren't counted, often outweigh it.", "The isomer shift is against Ir metal, from the density at the nucleus by a straight line that is fitted to the measured shifts of 7 sites. So few sites make the known error itself unsure, and five of them are complex ions, which we calculated in salts of our own choice.", "The remaining notes are on the crystal's structure and ground state.", "The crystal's relaxation moved far from the starting structure."]}, "run_times": {"this_property": ["r²SCAN single point with electric field gradients (9 atoms, 3,993 k-points): 69 s on 4 vCPUs (Intel Xeon).", "r²SCAN single point with electric field gradients on a coarser k-mesh as a check (9 atoms, 2,187 k-points): 30 s on 4 vCPUs (Intel Xeon).", "r²SCAN single point (9 atoms, 1,029 k-points): 65 s on 4 vCPUs (Intel Xeon).", "Together these used 11 vCPU-minutes."]}}